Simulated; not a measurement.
{"formula": "Mn3Sn", "space_group": "P6_3/mmc", "property": "the elastic constants, and the bulk, shear and Young's moduli", "method": {"name": "small strains, starting from the crystal as relaxed in PBE+D3", "program": "our DFT code", "run_in": "PBE+D3", "as_run": ["Our DFT code strained the relaxed crystal, in PBE+D3."], "in_general": "The cell is strained slightly along each independent direction, its atoms are relaxed, and the elastic constants are read from the stresses, in the ground state's own method and magnetic order. The moduli are Hill's means for a dense polycrystal at 0 K. They say how a perfect crystal gives at first, and nothing of when it yields or breaks. Our DFT code, VASP or ABINIT gives the forces and stresses, and our own scripts fit the constants to them. Outside our DFT code they also relax the atoms, and they correct VASP's stress for its cutoff.", "caveats": ["Real crystals have a little extra Mn on the Sn sites. This is the ideal Mn₃Sn."]}, "notes": ["Our DFT code strained the relaxed crystal, in PBE+D3."], "values": {"bulk_modulus_in_GPa": 129, "shear_modulus_in_GPa": 61, "Young's_modulus_in_GPa": 157}, "structure": {"cell": {"a": 5.427, "c": 4.332}, "sites": [["Mn", "6h", 0.8452, 0.6904, 0.25], ["Sn", "2c", "1/3", "2/3", 0.25]], "relaxed_in": "PBE+D3", "starting_structure": "a measured one from the Crystallography Open Database"}, "notes_on_the_results": {"notes": ["Elastic constants in GPa (atoms relaxed under strains of about 2%, x along a and y in the plane of a and b, averaged over magnetic domains): C₁₁ = 241, C₁₂ = 94.1, C₁₃ = 59.7, C₃₃ = 257, C₄₄ = 38.4.", "A polycrystal, by Hill's mean: bulk modulus 129 GPa, shear modulus 60.5 GPa, Young's modulus 157 GPa, Poisson's ratio 0.30."]}, "run_times": {"this_calculation": ["Our DFT code, PBE+D3 relaxation in a fixed cell for the elastic constants, 7 runs (16 atoms, 858 k-points, spin-polarised): from 3.6 min (3 steps) to 9.3 min (5 steps) on 16 vCPUs (Intel Xeon), summing to 49 min."]}}